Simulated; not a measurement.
{"formula": "Hf2Co2Ni5", "space_group": "C2/m", "property": "Bader charges", "method": {"name": "r²SCAN, with Bader's analysis of the density", "program": "our DFT code", "known_error": "In our tests on over 100 crystals, our DFT code's and VASP's mean charges of an element differed by 0.01 e in the median, and by about 0.3 e at most, in perchlorates, where our DFT code's match a calculation with all the electrons."}, "notes": ["A Bader charge is not an oxidation state: in a salt it's usually smaller, and in an alloy it also counts how the atoms share the space.", "Our own script averages the atoms' charges, and gives any maximum of the density on a bond between two like atoms of a non-metal or metalloid to those atoms.", "Electrons between the atoms, as in an electride, count as an atom's unless the density has a maximum there.", "The values leave out spin–orbit coupling.", "The remaining notes are on the crystal's structure and ground state.", "r²SCAN puts the magnetic metals Cr, Fe and Co too low in energy beside many of their compounds, so one that has been made can seem unstable, most of all where that element is among its competing phases.", "r²SCAN can give a metal moments that are too large, or that the real one lacks, and can choose the wrong order."], "caution": "The crystal's structure or ground state is in some doubt; see the notes after the results.", "structure": {"cell": {"a": 4.6, "b": 8.156, "c": 6.283, "beta": 106.4}, "sites": [["Hf", "4i", 0.3911, 0, 0.7295], ["Co", "4e", 0.25, 0.25, 0], ["Ni", "2a", 0, 0, 0], ["Ni", "8j", 0.1339, 0.1645, 0.3462]], "relaxed_in": "r²SCAN", "starting_structure": "a calculated one, made by putting other elements into a structure from the Materials Project or the Crystallography Open Database and relaxing it with the learned potential PET-OMat"}, "values": {"mean_charges_e": {"Hf": 1.65, "Co": -0.31, "Ni": -0.54}, "mean_basin_volumes_Å3": {"Hf": 12.8, "Co": 11.9, "Ni": 12.7}}, "ground_state": {"method": "r²SCAN", "program": "our DFT code", "energy_above_hull_meV_per_atom": 43, "magnetic_order": "antiferromagnetic", "kind_of_order_is_decided_in_this_method": false}, "notes_on_the_results": {"notes": ["The remaining notes are on the crystal's structure and ground state.", "The magnetic order is undecided, since the lowest states are too close to rank with confidence."]}, "run_times": {"this_property": ["Our DFT code, r²SCAN single point with Bader charges (18 atoms, 384 k-points, spin-polarised): 75 s on 16 vCPUs (AMD EPYC)."]}}